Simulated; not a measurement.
{"formula": "Li2MgMn3O8", "space_group": "P4_332", "property": "band gap and magnetic moments under pressure", "method": {"name": "r²SCAN+U (U = 1.7 eV on Mn), from cells of slightly less and more volume with the shape and atoms relaxed, at 0 K", "program": "dft", "known_error": "In our tests of r²SCAN on nine mostly stiff crystals without moments, the gap's dE/d ln V was on average 1.0 eV from the measured one and its dE/dP 7 meV per GPa, though a soft crystal's error per GPa can be many times that, and those tests say nothing of a magnet's slopes."}, "notes": ["The remaining notes are on the crystal's structure and ground state.", "In our tests on oxides, the gap in r²SCAN with a U missed measured ones by 0.5 eV on average, and was about as often too wide as too narrow.", "r²SCAN+U can choose the wrong magnetic order, or give one to a crystal that really has none."], "values": {"gap_slope_with_pressure_meV_per_GPa": 17.5, "gap_slope_with_log_volume_eV": -2.32, "least_direct_gap_slope_with_log_volume_eV": -1.54, "log_moment_slope_with_log_volume": 0.37, "hydrostatic_bulk_modulus_GPa": 133}, "structure": {"cell": {"a": 8.181}, "sites": [["Li", "8c", 0.5032, 0.5032, 0.5032], ["Mg", "4a", 0.125, 0.125, 0.125], ["Mn", "12d", 0.125, 0.6198, 0.6302], ["O", "8c", 0.366, 0.366, 0.366], ["O", "24e", 0.0988, 0.8741, 0.1073]], "relaxed_in": "r²SCAN+U (U = 1.7 eV on Mn)", "starting_structure": "a calculated one from the Materials Project"}, "ground_state": {"method": "r²SCAN+U", "program": "dft", "energy_above_hull_meV_per_atom": 0, "band_gap_eV": 2.59, "magnetic_order": "ferromagnetic"}, "notes_on_the_results": {"notes": ["With 2% less and more volume (steps of 0.02 in ln V), and the shape and atoms relaxed, in the same magnetic order, the pressure changes by +2.77 and −2.54 GPa, which is a bulk modulus of 133 GPa.", "The r²SCAN+U gap changes by +46 meV when squeezed and by −47 meV when stretched, so dE/d ln V is −2.32 eV and dE/dP is 17.5 meV per GPa.", "The least direct gap changes by +30 meV when squeezed and by −31 meV when stretched, so its dE/d ln V is −1.54 eV and its dE/dP is 11.6 meV per GPa.", "The integral of the spin density's size, which is 0.70 μB per atom, changes by −0.72% when squeezed and by +0.77% when stretched, so d ln m/d ln V is 0.37. The net moment doesn't change."]}, "run_times": {"this_property": ["r²SCAN+U relaxation in a fixed cell, 3 runs (56 atoms, 5×5×5 k-mesh, spin-polarised): from 74 s (2 steps) to 92 s (4 steps) on 16 vCPUs (AMD EPYC), summing to 4.2 min.", "r²SCAN+U single point with band energies, 3 runs (56 atoms, 5×5×5 k-mesh, bands at 8 k-points, spin-polarised): 36 to 44 s each on 16 vCPUs (AMD EPYC), summing to 2.0 min.", "Together these used 98 vCPU-minutes."]}}